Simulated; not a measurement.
{"formula": "Sb2O3", "space_group": "Fd-3m", "property": "relaxed structure and ground state", "method": {"name": "revPBE+D3", "program": "dft", "in_general": "The crystal is relaxed with density functional theory in a plane-wave PAW code, using revPBE+D3, with spin. That is revPBE, a GGA functional, with the D3(BJ) correction for dispersion forces. DFT starts from a learned potential's guess (PET-MAD or PET-OMat) where that lies near the starting structure, and from the starting structure too where the guess goes far. A few collinear magnetic orders are tried wherever a moment survives, and the relaxation keeps the starting symmetry unless such an order lowers it. All this is at 0 K, for perfectly ordered crystals, without zero-point energy, spin–orbit coupling or a Hubbard U."}, "structure": {"origin_choice": 2, "cell": {"a": 11.057}, "sites": [["Sb", "32e", 0.2428, 0.2428, 0.2428], ["O", "48f", 0.3168, 0.125, 0.125]], "relaxed_in": "revPBE+D3", "starting_structure": "a measured one from the Crystallography Open Database", "before_relaxation": {"space_group": "Fd-3m", "origin_choice": 2, "cell": {"a": 11.152}, "sites": [["Sb", "32e", 0.2397, 0.2397, 0.2397], ["O", "48f", 0.3113, 0.125, 0.125]]}}, "values": {"volume_Å3_per_atom": 16.9, "density_g_per_cm3": 5.73, "formation_energy_eV_per_atom": -1.232, "band_gap_eV": 3.08, "least_direct_gap_eV": 3.34, "magnetic_order": "none"}, "measured": ["Measured at an unlisted temperature: a = 11.152 Å (Svensson, Acta Crystallographica B, 1975; COD 9007609). The relaxed volume is 2.5% smaller. In the measured cell, the relaxed fractional coordinates put every atom within 0.07 Å of its measured place."], "notes_on_the_results": {"notes": ["Relaxed Sb₂O₃: space group Fd-3m, 20 atoms in the primitive cell, 16.90 Å³ per atom, 5.73 g/cm³", "Neighbours: Sb has 6 O (3 at 2.02 and 3 at 2.84 Å) [SbO₃ trigonal pyramid]. O has 4 Sb (2 at 2.02 and 2 at 2.84 Å, the nearest two 132° apart). The shortest Sb–Sb distance is 3.68 Å.", "The strongest bonds, judged by their lengths, form separate Sb₄O₆ groups, and the shortest contact between those is Sb–O at 2.84 Å.", "Formation energy: −1.232 eV per atom, from rhombohedral Sb (space group R-3m) and O₂ molecules.", "Magnetism: no moments survive from a start with parallel spins.", "Band gap (revPBE+D3): 3.08 eV, indirect, from a point near k = (0.63, 0.63, 0) to Γ. The least direct gap is 3.34 eV, at a point near k = (0.11, 0, 0). Here k is in the reciprocal axes of the conventional cell."]}, "run_times": {"this_calculation": ["revPBE+D3 single point (20 atoms, 3×3×3 k-mesh, spin-polarised): 6 s on 4 vCPUs (AMD EPYC).", "revPBE+D3 relaxation, 2 runs (20 atoms): 6 s (5×5×5 k-mesh, 2 steps) and 7 s (3×3×3 k-mesh, 7 steps) on 4 vCPUs (AMD EPYC).", "revPBE+D3 single point with band energies, 2 runs (20 atoms, 3×3×3 k-mesh): 5 s (bands at 13 k-points) and 6 s (bands at 21 k-points) on 4 vCPUs (AMD EPYC).", "s-dftd3, D3 dispersion energies at several volumes (20 atoms): 1 s on 4 vCPUs (Intel Xeon).", "Together these used 2.1 vCPU-minutes."]}}